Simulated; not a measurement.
{"reaction": "[Cu(CHN₄)(H₂O)₄]⁺ + e⁻ ⇌ [Cu(CHN₄)(H₂O)₂] + 2 H₂O", "what": "Reduction of Cu(II) with 1 × tetrazolate, at a net charge of +1, to Cu(I), with no proton", "ligand": {"name": "tetrazolate", "as_a_neutral_molecule": "CH₂N₄", "SMILES_without_its_movable_protons,_and_with_its_donors_numbered": "c1[n-:1][n:2][n:3][n:4]1"}, "about": "An equilibrium in water at 25 °C and infinite dilution, of the sort that decides what wet etches, cleans and polishes dissolve and keep in solution. A complex here has one central atom, and is given in its lowest form found, with whatever number of bound waters that has. Ions and ligands are crossed to fill series, so many of these species would really precipitate, polymerise or react further, or form too slowly to be seen, and none of that is considered.", "series": ["Reduction of M(II) with 1 × tetrazolate, at a net charge of +1, to M(I), with no proton", "Reduction of Cu(II) with 1 × L, at a net charge of +1, to Cu(I), with no proton", "Reduction of Cu(II) with n × tetrazolate, at a net charge of +2 − n, to Cu(I), with no proton", "Reduction of Cu(II) with 1 × tetrazolate, at a net charge of q, to Cu(I), with no proton"], "method": {"solvent": "There are two models of the water, both inside a continuum. The fuller one gives each solute 12 explicit outer waters, beyond any that are bound to its centre. The other has no outer waters. The continuum has no hydrogen bonds, and hydrates small or highly charged ions too weakly, so without outer waters a reaction that neutralises charge is often too favourable by many powers of ten.", "structures": "The learned potential OrbMol-v2, with a cheap continuum and corrections from DFT, searched the number of bound waters, the donors, the protons' places, the shape and the conformation. The lowest forms were then relaxed in B3LYP-D4 by PySCF, in C-PCM water with SMD's radii, with def2-SVP on H to F, def2-TZVP on heavier atoms (less the main groups' f functions), and diffuse functions on N, chalcogens and halogens. They were ranked by their free energy in ωB97M-V, the main method, less 8 kJ/mol for each bound water, which is our estimate of its gain from outer waters. The lowest was given outer waters, as were any close second and any likely form with one or two more bound waters, which may last only among outer ones. The lowest of those was then taken, by that method and the potential's vibrations, or by DFT's own where those were in doubt. It's used in every method. The model with no outer waters uses the form from which that cluster was begun, which needn't be its own lowest. Except under its clusters, a species is described below as it is with no outer waters.", "outer_waters": "The learned potential searched about 250 arrangements of the outer waters on that form, and B3LYP-D4 relaxed the whole of the likeliest cluster in which the solute keeps its protons and ligands. Its vibrations are from one-sided differences of DFT's forces, less the potential's estimate of their anharmonic error. A solute X has the chemical potential of X(H₂O)₁₂, less that of (H₂O)₁₂ at a twelfth of the liquid's concentration. One minimum so stands for the liquid's many arrangements. Bound waters may come off as it relaxes, which leaves more than 12 outer ones, and those further ones are subtracted at water's own chemical potential. The solute's conformation isn't searched again among the waters, so it may keep an inner hydrogen bond that they would really open. A free ligand, or an ion with only water's ligands, usually has the mean of two or three independent searches. Any CCSD(T) value with outer waters is ωB97M-V's, plus what CCSD(T) changes in the reaction without them, in which each proton is for this counted as H₃O⁺ less H₂O. There is none if a species has another form among the waters.", "free_energies": "All methods share the terms for nuclear motion: a rigid rotor with B3LYP-D4's unscaled harmonic vibrations, from differences of its forces, with Grimme's free-rotor entropy for modes under about 100 cm⁻¹. Small imaginary wavenumbers, which waters' nearly free turns often give, count as real. The terms include the spin's multiplicity and the symmetry number, which for a complex and its clusters is that of its donors on the nearest ideal polyhedron, halved if it's chiral and its ligand isn't. A linear complex has the whole molecule's, if that is larger. Other forms, conformers and orbital degeneracy aren't counted. Solutes are at 1 mol/L, and water is the pure liquid.", "energies": "Final energies are single points by PySCF, in the def2-TZVPD basis with density fitting, in SMD's continuum of water at 25 °C, with SMD18's radii for Br and I and at least 2 Å for each metal. Elements past Kr have def2's scalar-relativistic core potentials, and there is no other relativity, no spin–orbit coupling and no counterpoise correction. The second continuum is C-PCM, with 1.2 times the van der Waals radii (1.32 Å for H, and at least 2.4 Å for metals) and no surface tensions. The values in a vacuum are on the same structures. There most ions with two or more negative charges don't bind their last electrons, which only the basis holds in. Open shells are unrestricted. Several fillings of the centre's open shell were tried where its levels lie close.", "water": "With outer waters, a water molecule's chemical potential is the step from (H₂O)₁₂ to (H₂O)₁₃, by the means of about 16 searches of each. Without them, it's that of one molecule in the continuum, at 55.34 mol/L.", "protons": "With outer waters, the proton's chemical potential is calculated, as the step from (H₂O)₁₂ to H⁺(H₂O)₁₂. Without them it isn't calculated: its hydration free energy is −1112.5 kJ/mol, which Tissandier and colleagues derived from measurements (as given by Kelly, Cramer and Truhlar, J. Phys. Chem. B 111, 408).", "electrons": "The electron is at the standard hydrogen electrode, with H₂ gas at 1 bar calculated in the same method.", "properties": "Charges, spins and Wiberg's bond orders are of ωB97M-V's orbitals in SMD, in intrinsic atomic orbitals that are built on the free atoms' Hartree–Fock orbitals. The frontier levels are that calculation's too, where the lowest empty one is often a diffuse state, and the dipole is about the centre of mass.", "tests": "Of 464 species that were searched again with twice the starts, 13 came out over 14 kJ/mol lower with outer waters, which is 2.5 powers of ten in a constant, and 13 as much higher. The largest fall was 25 kJ/mol. Of 925 searches of outer waters on ions that had several, 1 ended over 25 kJ/mol above their middle one, or the lower of two. Such a stray is left out, but wouldn't be noticed in a complex with a ligand, which nearly always has only one. In 189 reactions with no outer waters, ωB97M-V/def2-QZVPPD was 2.9 kJ/mol from the main method on average (4.2% of their free energies' mean size). In 189 reactions with no outer waters, ωB97M-V by Psi4 was 0.9 kJ/mol from the main method on average (1.3% of their free energies' mean size).", "runs": "The runs below include those on rival forms, whose warnings needn't apply to the forms that are used."}, "doubts": ["Some of these results are doubtful; see the notes after them."], "results": [{"model": "with 12 outer waters", "equation": "[Cu(CHN₄)(H₂O)₄]⁺ + e⁻ ⇌ [Cu(CHN₄)(H₂O)₂] + 2 H₂O", "known_error": "Against 76 potentials that were measured, or follow from measured constants, ωB97M-V's values with 12 outer waters were 0.20 V off on average (34% of their mean size), with a mean error of +0.12. The other methods' average misses were: PBE0-D3(BJ) 0.19, r²SCAN-D4 0.31, CCSD(T) 0.08 (on 12). Between like-charged cases that differ only in the ion or the ligand, the 104 changes were off by 35% of their measured mean size, and 96% of the 83 of 0.2 V or more had the right sign. Within one oxidation state, the 46 changes were off by 14% of their measured mean size, and 100% of the 35 of 0.2 V or more had the right sign. The check of ωB97M-V, whose marks were 0.3 V, 50% and 85%, was passed. For the 4 with this case's charges, the mean error was +0.19. For the 12 with this ion, the mean error was −0.09, with a standard deviation of 0.09. Too few have this ligand to give an error for those.", "scatter": "Independent searches of one solute's outer waters scatter by about 6 kJ/mol, which here is a standard deviation of about 0.08 in the value.", "standard potential against the hydrogen electrode, in V": {"ωB97M-V": 0.25, "PBE0-D3(BJ)": 0.31, "r²SCAN-D4": 0.1}, "agreement": "The 3 methods agree in sign, and span 0.21, or 84% of ωB97M-V's value. They share the structures and the model of the water, whose errors aren't in that spread."}, {"model": "with no outer waters", "equation": "[Cu(CHN₄)(H₂O)₄]⁺ + e⁻ ⇌ [Cu(CHN₄)(H₂O)₂] + 2 H₂O", "known_error": "Against 76 potentials that were measured, or follow from measured constants, ωB97M-V's values with no outer waters were 0.47 V off on average (83% of their mean size), with a mean error of +0.43. The other methods' average misses were: PBE0-D3(BJ) 0.36, r²SCAN-D4 0.27, LC-ωPBE-D3(BJ) 0.44, CCSD(T) 0.29 (on 12). Between like-charged cases that differ only in the ion or the ligand, the 104 changes were off by 29% of their measured mean size, and 99% of the 83 of 0.2 V or more had the right sign. Within one oxidation state, the 46 changes were off by 18% of their measured mean size, and 100% of the 35 of 0.2 V or more had the right sign. The check of ωB97M-V, whose marks were 0.3 V, 50% and 85%, was missed. For the 4 with this case's charges, the mean error was +0.48. For the 12 with this ion, the mean error was +0.38, with a standard deviation of 0.18. Too few have this ligand to give an error for those.", "standard potential against the hydrogen electrode, in V": {"ωB97M-V": 0.72, "PBE0-D3(BJ)": 0.52, "r²SCAN-D4": 0.33, "LC-ωPBE-D3(BJ)": 0.74}, "agreement": "The 4 methods agree in sign, and span 0.41, or 57% of ωB97M-V's value. They share the structures and the model of the water, whose errors aren't in that spread.", "in_another_continuum": {"ωB97M-V in C-PCM": 0.85}}], "free_energy's_parts_kJ_per_mol, with H₂ as the reductant": {"ωB97M-V energy in a vacuum": 938.3, "ωB97M-V SMD solvation": 189.1, "the protons' cited hydration": -1112.5, "B3LYP-D4 nuclear motion, with spin and symmetry": -84.1, "total with no outer waters": -69.1, "ωB97M-V change to the model with outer waters": 44.9, "total with 12 outer waters": -24.2}, "species": [{"species": "[Cu(CHN₄)(H₂O)₄]⁺", "spin": "doublet", "spins_tried": ["doublet"], "ωB97M-V_⟨S²⟩": 0.752, "coordination_number": 5, "shape": "square pyramidal", "opposite_each_other": ["H₂O and H₂O", "H₂O and ring N (like atom 2) of CHN₄"], "bonds_to_the_centre": [{"donor": "ring N (like atom 2) of CHN₄", "B3LYP-D4_lengths_Å": [1.954], "ωB97M-V_bond_orders": [0.28]}, {"donor": "H₂O", "B3LYP-D4_lengths_Å": [2.001, 2.033, 2.035, 2.246], "ωB97M-V_bond_orders": [0.17, 0.17, 0.17, 0.07]}], "ωB97M-V_charges_e": {"Cu": 1.44, "CHN₄": -0.74, "H₂O, on average": 0.08}, "ωB97M-V_spin_on_the_centre": 0.75, "most_positive_proton": {"on": "O", "ωB97M-V_charge_e": 0.446, "B3LYP-D4_bond_length_Å": 0.973}, "ωB97M-V_levels_eV": {"highest filled": -10.539, "lowest empty": -1.044}, "ωB97M-V_dipole_D": 15.1, "ωB97M-V_SMD_solvation_energy_kJ_per_mol": -368.2, "B3LYP-D4_zero_point_energy_kJ_per_mol": 357.3, "symmetry_number": 1, "searched": {"relaxations by the learned potential": 220, "constitutions ranked by DFT": 32, "forms that DFT began to relax": 9}, "other_forms": [{"form": "[Cu(CHN₄)(H₂O)₅]⁺", "spin": "doublet", "shape": "octahedral", "donors": {"ring N (like atom 2) of CHN₄": 1, "H₂O": 5}, "free_energy_above_it_with_no_outer_waters_kJ_per_mol": {"ωB97M-V": 2.8, "PBE0-D3(BJ)": 5.9, "r²SCAN-D4": 2.8, "LC-ωPBE-D3(BJ)": 8.7}}, {"form": "[Cu(CHN₄)(H₂O)₃]⁺", "spin": "doublet", "shape": "square planar", "donors": {"ring N (like atom 2) of CHN₄": 1, "H₂O": 3}, "free_energy_above_it_with_no_outer_waters_kJ_per_mol": {"ωB97M-V": 14.3, "PBE0-D3(BJ)": 11.9, "r²SCAN-D4": 15.3, "LC-ωPBE-D3(BJ)": 10.2}}], "B3LYP-D4_atoms_Å": "Cu 0.000 0.000 0.000; C 3.433 1.412 1.485; N 2.445 1.474 0.590; N 1.657 0.460 0.929; N 2.125 -0.190 1.969; N 3.252 0.392 2.344; H 4.276 2.099 1.515; O -1.447 -0.697 -1.193; O -1.406 1.296 1.178; O 0.484 1.390 -1.402; O -0.095 -1.696 1.120; H -1.945 -0.011 -1.671; H -2.114 -1.251 -0.751; H -2.303 0.935 1.270; H -1.107 1.455 2.087; H 1.257 1.873 -1.037; H -0.207 2.057 -1.557; H 0.596 -1.610 1.811; H -0.937 -1.820 1.592", "forms_compared_with_outer_waters": {"about": "Each is from its own search, and as DFT left it. Their free energies are by ωB97M-V and the learned potential's vibrations, and are unsure by about 10 kJ/mol. ", "forms": [{"form": "[Cu(CHN₄)(H₂O)₄]⁺", "spin": "doublet", "shape": "square pyramidal", "donors": {"ring N (like atom 2) of CHN₄": 1, "H₂O": 4}, "free_energy_kJ_per_mol": 0}, {"form": "[Cu(CHN₄)(H₂O)₅]⁺", "spin": "doublet", "shape": "octahedral", "donors": {"ring N (like atom 2) of CHN₄": 1, "H₂O": 5}, "free_energy_kJ_per_mol": 7}]}, "its_clusters_with_outer_waters": [{"hydrogen_bonds_given_to_the_outer_waters": 7, "hydrogen_bonds_taken_from_them": 4, "ωB97M-V_charge_on_them_e": 0.28, "B3LYP-D4_bonds_to_the_centre_Å": {"ring N (like atom 2) of CHN₄": [2.007], "H₂O": [1.994, 2.026, 2.036, 2.264]}, "ωB97M-V_chemical_potential_less_that_with_no_outer_waters_kJ_per_mol": -15.3}], "the_first_cluster's_B3LYP-D4_atoms_Å": "Cu 0.000 0.000 0.000; C 3.659 1.502 0.782; N 2.529 1.434 0.082; N 1.824 0.477 0.686; N 2.487 -0.013 1.703; N 3.648 0.614 1.789; H 4.480 2.184 0.568; O -1.565 -0.550 -1.107; O -1.196 1.004 1.640; O 0.245 1.520 -1.333; O -0.095 -1.833 0.857; H -2.175 0.228 -1.271; H -2.115 -1.205 -0.616; H -2.158 0.857 1.481; H -1.018 0.604 2.532; H 1.154 1.851 -1.145; H -0.375 2.297 -1.195; H 0.324 -1.933 1.759; H -1.044 -2.069 0.971; O -0.913 3.704 1.706; H 0.016 3.925 1.873; H -0.962 2.715 1.768; O -0.702 -0.043 4.094; H -1.492 -0.466 4.462; H -0.070 -0.782 3.914; O 2.603 -3.907 4.219; H 3.535 -3.635 4.017; H 2.471 -4.735 3.732; O 5.153 -3.069 3.704; H 5.221 -2.079 3.714; H 5.448 -3.332 2.819; O -3.068 1.328 -4.189; H -3.495 0.547 -4.572; H -2.101 1.116 -4.179; O -3.843 0.479 1.024; H -4.588 0.876 1.500; H -3.858 0.859 0.117; O -3.239 1.497 -1.473; H -2.691 2.294 -1.288; H -3.319 1.457 -2.459; O -0.352 0.869 -4.008; H -0.098 1.036 -3.074; H -0.134 -0.063 -4.163; O 5.288 -0.343 3.822; H 6.188 -0.003 3.706; H 4.759 0.056 3.081; O -1.439 3.515 -0.914; H -1.259 3.741 0.039; H -1.334 4.332 -1.425; O -2.841 -2.060 0.782; H -3.471 -2.783 0.641; H -3.370 -1.257 1.000; O 1.118 -1.860 3.221; H 1.776 -1.239 2.822; H 1.631 -2.629 3.582"}, {"species": "[Cu(CHN₄)(H₂O)₂]", "spin": "singlet", "coordination_number": 3, "shape": "T-shaped", "opposite_each_other": ["H₂O and ring N (like atom 1) of CHN₄"], "bonds_to_the_centre": [{"donor": "ring N (like atom 1) of CHN₄", "B3LYP-D4_lengths_Å": [1.898], "ωB97M-V_bond_orders": [0.29]}, {"donor": "H₂O", "B3LYP-D4_lengths_Å": [1.943, 2.545], "ωB97M-V_bond_orders": [0.18, 0.04]}], "ωB97M-V_charges_e": {"Cu": 0.71, "CHN₄": -0.79, "H₂O, on average": 0.04}, "most_positive_proton": {"on": "O", "ωB97M-V_charge_e": 0.444, "B3LYP-D4_bond_length_Å": 0.972}, "ωB97M-V_levels_eV": {"highest filled": -9.024, "lowest empty": 0.622}, "ωB97M-V_dipole_D": 14.9, "ωB97M-V_SMD_solvation_energy_kJ_per_mol": -117.5, "B3LYP-D4_zero_point_energy_kJ_per_mol": 222.1, "symmetry_number": 1, "searched": {"relaxations by the learned potential": 220, "constitutions ranked by DFT": 26, "forms that DFT began to relax": 9}, "other_forms": [{"form": "[Cu(CHN₄)(H₂O)]", "spin": "singlet", "shape": "linear", "donors": {"ring N (like atom 1) of CHN₄": 1, "H₂O": 1}, "free_energy_above_it_with_no_outer_waters_kJ_per_mol": {"ωB97M-V": -6.6, "PBE0-D3(BJ)": -5.9, "r²SCAN-D4": -1.8, "LC-ωPBE-D3(BJ)": -8.5}}], "B3LYP-D4_atoms_Å": "Cu 0.000 0.000 0.000; C -0.145 -1.613 2.522; N 0.356 -0.637 1.752; N 1.317 -0.049 2.490; N 1.383 -0.647 3.643; N 0.478 -1.637 3.699; H -0.947 -2.283 2.218; O 1.769 1.787 0.394; O -0.561 0.520 -1.786; H 1.899 1.318 1.248; H 2.562 1.582 -0.125; H 0.091 1.034 -2.292; H -0.846 -0.197 -2.377", "forms_compared_with_outer_waters": {"about": "Each is from its own search, and as DFT left it. Their free energies are by ωB97M-V and the learned potential's vibrations, and are unsure by about 10 kJ/mol. ", "forms": [{"form": "[Cu(CHN₄)(H₂O)₂]", "spin": "singlet", "shape": "T-shaped", "donors": {"ring N (like atom 1) of CHN₄": 1, "H₂O": 2}, "free_energy_kJ_per_mol": 0}, {"form": "[Cu(CHN₄)(H₂O)]", "spin": "singlet", "shape": "linear", "donors": {"ring N (like atom 1) of CHN₄": 1, "H₂O": 1}, "free_energy_kJ_per_mol": 8}]}, "its_clusters_with_outer_waters": [{"hydrogen_bonds_given_to_the_outer_waters": 4, "hydrogen_bonds_taken_from_them": 6, "ωB97M-V_charge_on_them_e": -0.08, "B3LYP-D4_bonds_to_the_centre_Å": {"ring N (like atom 1) of CHN₄": [1.918], "H₂O": [2.001, 2.214]}, "ωB97M-V_chemical_potential_less_that_with_no_outer_waters_kJ_per_mol": 4.5}], "the_first_cluster's_B3LYP-D4_atoms_Å": "Cu 0.000 0.000 0.000; C -0.354 -1.622 2.512; N 0.380 -0.921 1.639; N 1.609 -0.848 2.174; N 1.607 -1.475 3.318; N 0.396 -1.973 3.560; H -1.406 -1.864 2.381; O 2.554 1.881 2.008; O 0.352 0.280 -1.949; H 2.311 0.930 1.986; H 3.000 2.048 1.146; H -0.041 1.138 -2.250; H 1.337 0.318 -2.095; O -1.247 1.810 0.265; H -0.798 2.364 0.956; H -1.206 2.301 -0.583; O -1.218 2.427 -2.429; H -2.030 1.884 -2.626; H -1.205 3.157 -3.066; O -3.673 0.551 0.079; H -2.851 1.057 0.285; H -4.400 1.097 0.415; O 0.110 3.092 2.207; H 0.219 4.050 2.114; H 1.023 2.714 2.132; O 3.711 -1.382 0.184; H 3.036 -1.154 0.856; H 3.424 -0.912 -0.628; O 3.012 0.273 -2.025; H 3.398 1.044 -1.536; H 3.510 0.202 -2.853; O -0.175 -3.415 5.896; H 0.017 -2.889 5.078; H -0.316 -2.751 6.587; O -3.276 0.690 -2.684; H -2.738 -0.113 -2.872; H -3.508 0.614 -1.729; O 4.065 -1.234 4.643; H 3.163 -1.380 4.258; H 3.922 -1.151 5.597; O 4.036 2.140 -0.344; H 4.417 2.990 -0.611; H 4.778 1.613 0.061; O 4.905 1.138 3.442; H 4.077 1.503 3.061; H 4.620 0.312 3.900; O -1.514 -1.455 -3.064; H -0.742 -0.932 -2.751; H -1.315 -1.675 -3.987; O 5.728 0.417 0.880; H 5.094 -0.308 0.668; H 5.534 0.638 1.823"}], "notes_on_the_results": {"doubts": ["[Cu(CHN₄)(H₂O)₂]: It has an imaginary wavenumber of 122i cm⁻¹, which was counted as real, so it may not be a minimum."]}, "run_times": ["a search by a learned potential (OrbMol-v2, with a cheap continuum), with single points and forces by B3LYP-D4 in C-PCM water in PySCF, 2 runs (16 to 22 atoms): 239 to 644 s each on 16 vCPUs (Intel Xeon).", "relaxation of the likeliest forms by B3LYP-D4 in C-PCM water, in PySCF, 4 runs (13 to 22 atoms): 189 to 899 s each on 8 vCPUs (AMD EPYC, Intel Xeon).", "a search by a learned potential (OrbMol-v2, with a cheap continuum), with single points by B3LYP-D4 in C-PCM water in PySCF (3 atoms): 18 s on 8 vCPUs (AMD EPYC).", "relaxation of the likeliest forms by B3LYP-D4 in C-PCM water, in PySCF (3 atoms): 17 s on 4 vCPUs (AMD EPYC).", "vibrations by B3LYP-D4 in C-PCM water, in PySCF, 3 runs (2 to 10 atoms): 5 to 187 s each on 4 vCPUs (AMD EPYC).", "def2-TZVPD single points in PySCF, in four functionals in SMD water, and in ωB97M-V also in C-PCM and a vacuum, 10 runs (2 to 22 atoms): 5 to 1,036 s each on 4 vCPUs (AMD EPYC, Intel Xeon).", "vibrations by B3LYP-D4 in C-PCM water, in PySCF, 4 runs (13 to 22 atoms): 237 to 833 s each on 16 vCPUs (AMD EPYC).", "a search of outer waters by a learned potential (OrbMol-v2, with a cheap continuum), 5 runs (46 to 58 atoms): 814 to 1,395 s each on 32 vCPUs (AMD EPYC).", "relaxation with outer waters by B3LYP-D4 in C-PCM water, in PySCF (58 atoms): 1,045 s on 32 vCPUs (AMD EPYC).", "def2-TZVPD single points in PySCF, in three functionals in SMD water, 2 runs (55 to 58 atoms): 1,105 to 1,193 s each on 32 vCPUs (AMD EPYC).", "relaxation with outer waters by B3LYP-D4 in C-PCM water, in PySCF, 4 runs (46 to 55 atoms): 696 to 1,340 s each on 16 vCPUs (AMD EPYC).", "vibrations with outer waters by B3LYP-D4 in C-PCM water, in PySCF, 6 runs (52 to 55 atoms): 1,407 to 2,241 s each on 32 vCPUs (AMD EPYC, Intel Xeon).", "a search for forms with more bound waters by a learned potential (OrbMol-v2, with a cheap continuum), with single points by B3LYP-D4 in C-PCM water in PySCF (16 atoms): 59 s on 8 vCPUs (AMD EPYC).", "def2-TZVPD single points in PySCF, in three functionals in SMD water, 3 runs (46 to 52 atoms): 958 to 1,258 s each on 16 vCPUs (AMD EPYC, Intel Xeon).", "relaxation by B3LYP-D4 in C-PCM water, in PySCF (2 atoms): 17 s on 4 vCPUs (AMD EPYC)."]}